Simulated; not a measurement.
{"reaction": "TaF4(OiPr) → TaHF4 + Me2CO", "what": "β-Hydride elimination from OiPr in tetrafluoro(isopropoxo)tantalum, in the gas", "ligands": {"OiPr": "isopropoxo"}, "about": "Each species is calculated as one uncharged molecule in vacuum, in its lowest form found, whatever its form in a real solid, liquid or vapour. Molecules are chosen to fill series, and some have never been made.", "series": ["β-Hydride elimination from X in TaF4X, in the gas", "β-Hydride elimination from OiPr in Ta(OiPr)Z4, in the gas"], "method": {"program": "The DFT code, in Gaussian basis sets, with all electrons and scalar relativity (X2C).", "structures": "Shapes, conformers and spins were searched with the learned potential OrbMol-v2. The lowest few of each spin were then relaxed in PBE0-D3(BJ), which also gave the harmonic vibrations. That used x2c-TZVPPall on C and H, and the energies' basis on other atoms.", "energies": "Single points on those structures, each with a search for lower electronic states, in x2c-TZVPPall (quadruple zeta from K on) with added diffuse functions, and with no counterpoise correction. Open shells are unrestricted, and so is a singlet where that lowers it. Each species has the spin that is lowest in ωB97M-V, which is the main method. ωB97M(2) is a double hybrid.", "CCSD(T)": "On restricted Hartree–Fock orbitals, in x2c-TZVPPall, plus MP2's change on going to x2c-QZVPPall with added diffuse functions. Hf to Hg instead have cc-pwCVTZ-PP and cc-pwCVQZ-PP, with core potentials. The valence is correlated, with any shells just under it, and the rest is frozen. It isn't extrapolated to a complete basis.", "thermal_terms": "An ideal gas at 1 bar, of rigid rotors with PBE0-D3(BJ)'s unscaled harmonic vibrations. The entropy of modes under about 100 cm⁻¹ is damped by Grimme's formula. Only one conformer counts, so entropies and free energies of floppy molecules are rough. All the methods share these terms, and the spin–orbit shift.", "charges_and_bond_orders": "Intrinsic charges and spin populations come from the DFT code's own form of intrinsic atomic orbitals, and bond orders are Wiberg–Mayer indices in similar orbitals.", "spin_orbit_coupling": "Its shift is that of self-consistent two-component PBE0, in a triple-zeta basis with spin–orbit core potentials on heavy atoms. A light degenerate radical has its first-order lowering instead, and a free F, Cl or Br atom has its hydride's shift plus that lowering (an atom's from the DFT code's built-in PBE atom)."}, "check_against_measurements": "This kind of step is unchecked, as the check had no such case. On 16 measured enthalpies of reductive elimination (of H2, CH4, SiH4 or a halogen, mostly from groups 13 and 14), ωB97M-V is off by a mean of 11 kJ/mol (3.7%), and passes the marks that were set beforehand.", "check_of_the_search": "Of 139 random reactions that were searched again, with 2.5 times the effort and other random starts, 0 of 263 species and 2 of 32 saddles came out over 4 kJ/mol lower. The largest fall in a barrier was 41 kJ/mol (13%). The reaction enthalpies moved by a mean of 0.1 kJ/mol (0.04%). That leaves out 1 whose repeat hadn't ended.", "products_less_reactants": {"enthalpy_at_298_K_kJ_per_mol": {"ωB97M-V": 213.5, "PBE0-D3(BJ)": 218.4, "r²SCAN-D4": 218.7, "ωB97M(2)": 220.1, "CCSD(T)": 226.7}, "agreement": "The 5 values agree on its sign. They span 13 kJ/mol, or 6% of ωB97M-V's.", "its_parts_kJ_per_mol": {"ωB97M-V electronic energy": 231.7, "spin–orbit shift": -0.6, "PBE0-D3(BJ) zero-point energy": -18.5, "heating to 298 K": 1.0}, "PBE0-D3(BJ)_entropy_at_298_K_J_per_mol_K": 161, "ωB97M-V_Gibbs_energy_at_1_bar_kJ_per_mol": {"298 K": 166, "500 K": 131, "700 K": 96}, "D3(BJ)_dispersion's_part_of_PBE0's_value_kJ_per_mol": 10.5}, "barrier": {"path": "One step, in the reactant's spin, in which a hydrogen moves from the ligand's β carbon to the centre, through a four-membered ring. No other mechanism was searched, and one may be faster.", "search": "It's the lowest found in 16 tries with the learned potential OrbMol-v2, refined in ωB97M-V. Only the potential's own saddle, which lies close by, was followed downhill to both sides.", "check_against_measurements": "This reaction counts as unchecked, as the check had too few cases like it. A check on 9 measured activation energies (of β-hydride elimination from alkyls of B, Al and Ga, and of the decay of SiH4, Si2H6 and GeH4) missed its marks, as only 5 gave a saddle in PBE0. With ωB97M-V added for such saddles, 9 of the same cases give one, and ωB97M-V is off by a mean of 10 kJ/mol (6.3%), and most on Si2H6, whose saddle lies under its products. Its changes between like molecules are 83% off, and too few are clear for a verdict.", "notes": ["PBE0-D3(BJ) gave no saddle here that could be followed down to both sides, so for this barrier the structures and vibrations of the saddle and the reactants are ωB97M-V's.", "In enthalpy the saddle lies below the separate products, so parting those takes more than this barrier."], "from_the_separate_reactants_to_the_saddle_without_tunnelling": {"enthalpy_at_298_K_kJ_per_mol": {"ωB97M-V": 155.8, "PBE0-D3(BJ)": 164.2, "r²SCAN-D4": 155.4, "ωB97M(2)": 161.0, "CCSD(T)": 169.4}, "agreement": "The 5 values agree on its sign. They span 14 kJ/mol, or 9% of ωB97M-V's.", "its_parts_kJ_per_mol": {"ωB97M-V electronic energy": 170.8, "spin–orbit shift": 0.2, "ωB97M-V zero-point energy": -13.7, "heating to 298 K": -1.5}, "ωB97M-V_entropy_at_298_K_J_per_mol_K": -26, "ωB97M-V_Gibbs_energy_at_1_bar_kJ_per_mol": {"298 K": 164, "500 K": 167, "700 K": 171}, "D3(BJ)_dispersion's_part_of_PBE0's_value_kJ_per_mol": -2.8}, "saddle_in_ωB97M-V_with_PBE0's_charges_and_orders": {"imaginary_wavenumber_cm⁻¹": 144, "breaking": [{"bond": "C–H", "length_Å": 2.031, "order": 0.13}, {"bond": "Ta–O", "length_Å": 2.148, "order": 0.43}], "forming": [{"bond": "Ta–H", "length_Å": 1.82, "order": 0.63}], "moving_hydrogen's_intrinsic_charge_e": -0.29, "centre's_intrinsic_charge_e": 2.04, "atoms_Å": "Ta 0.000 0.000 0.000; F 0.911 1.001 1.311; F 1.126 0.644 -1.324; F -1.227 -0.612 -1.293; F 0.689 -1.679 0.474; C -3.520 0.213 0.913; C -2.219 0.301 1.636; C -2.047 1.323 2.708; O -1.380 -0.627 1.522; H -4.223 -0.275 1.594; H -3.910 1.199 0.677; H -3.418 -0.393 0.018; H -1.231 1.327 0.189; H -0.997 1.437 2.960; H -2.584 0.949 3.585; H -2.488 2.275 2.423"}}, "rates": {"method": "Transition-state theory for this one path, with no tunnelling or recrossing. It's capped where the step or its reverse would outrun the collisions of hard spheres 5 Å across. It's the forward rate alone, in the high-pressure limit, so a small molecule at a reactor's pressure can be far slower, and a surface far faster. The rates aren't checked against measurements, and an error of 10 kJ/mol changes one 8-fold at 300 °C. The methods share their entropies, whose error can be tenfold too, and isn't in the spread.", "200 °C": {"log10_of_the_rate_per_s": {"ωB97M-V": -5.4, "PBE0-D3(BJ)": -6.4, "r²SCAN-D4": -5.8, "ωB97M(2)": -6.0, "CCSD(T)": -6.9}, "spread_across_methods_in_powers_of_ten": 1.5, "in_ωB97M-V": {"set_by": "the saddle", "ΔH_kJ_per_mol": 155, "log10_of_the_prefactor_of_exp(−ΔH/RT)_per_s": 11.7}}, "300 °C": {"log10_of_the_rate_per_s": {"ωB97M-V": -2.3, "PBE0-D3(BJ)": -3.1, "r²SCAN-D4": -2.3, "ωB97M(2)": -2.8, "CCSD(T)": -3.5}, "spread_across_methods_in_powers_of_ten": 1.3, "in_ωB97M-V": {"set_by": "the saddle", "ΔH_kJ_per_mol": 155, "log10_of_the_prefactor_of_exp(−ΔH/RT)_per_s": 11.9}}, "400 °C": {"log10_of_the_rate_per_s": {"ωB97M-V": -0.1, "PBE0-D3(BJ)": -0.7, "r²SCAN-D4": 0.0, "ωB97M(2)": -0.5, "CCSD(T)": -1.1}, "spread_across_methods_in_powers_of_ten": 1.1, "in_ωB97M-V": {"set_by": "the saddle", "ΔH_kJ_per_mol": 155, "log10_of_the_prefactor_of_exp(−ΔH/RT)_per_s": 12.0}}}, "species": [{"species": "TaF4(OiPr)", "name": "tetrafluoro(isopropoxo)tantalum", "formula": "C3H7F4OTa", "spin": "singlet", "starts_relaxed": {"by the learned potential": 32, "by DFT, until clearly higher": 4}, "in_PBE0-D3(BJ)": {"bonds_to_the_centre": [{"ligand": "F", "count": 2, "distances_Å": {"Ta–F": 1.885}, "bond_order": 0.76, "relaxed_force_constant_N_per_m": 390, "ligand's_intrinsic_charge_e": -0.5}, {"ligand": "F", "count": 2, "distances_Å": {"Ta–F": 1.866}, "bond_order": 0.8, "relaxed_force_constant_N_per_m": 406, "ligand's_intrinsic_charge_e": -0.48}, {"ligand": "OiPr", "count": 1, "distances_Å": {"Ta–O": 1.812}, "bond_order": 1.19, "relaxed_force_constant_N_per_m": 515, "ligand's_intrinsic_charge_e": -0.19}], "angles_degrees": {"F–Ta–F": [86, 87, 135, 161], "F–Ta–O": [99, 100, 112, 113]}, "centre's_charge_e": {"intrinsic": 2.15, "Bader": 3.19}, "dipole_moment_D": 4.93, "highest_filled_level_eV": -9.78, "orbital_gap_eV": 8.33, "zero_point_energy_kJ_per_mol": 281.2, "entropy_at_298_K_J_per_mol_K": 475, "strongest_harmonic_infrared_bands_[cm⁻¹,km/mol]": [[644, 247], [674, 195], [705, 119], [1073, 128], [1169, 446]], "atoms_Å": "Ta 0.000 0.000 0.000; F -1.101 -1.040 1.122; F -0.295 -1.317 -1.289; F 1.462 0.541 -1.056; F 1.129 0.184 1.473; C -2.329 2.741 -1.771; C -2.205 2.312 -0.328; C -3.432 1.608 0.203; O -1.081 1.439 -0.209; H -1.408 3.210 -2.117; H -3.143 3.460 -1.872; H -2.547 1.882 -2.407; H -1.968 3.176 0.299; H -4.284 2.288 0.181; H -3.670 0.738 -0.412; H -3.280 1.276 1.230"}}, {"species": "TaHF4", "name": "tetrafluorohydridotantalum", "formula": "HF4Ta", "spin": "singlet", "starts_relaxed": {"by the learned potential": 16, "by DFT, until clearly higher": 3}, "in_PBE0-D3(BJ)": {"bonds_to_the_centre": [{"ligand": "H", "count": 1, "distances_Å": {"Ta–H": 1.739}, "bond_order": 0.87, "relaxed_force_constant_N_per_m": 226, "ligand's_intrinsic_charge_e": -0.2}, {"ligand": "F", "count": 2, "distances_Å": {"Ta–F": 1.866}, "bond_order": 0.83, "relaxed_force_constant_N_per_m": 464, "ligand's_intrinsic_charge_e": -0.46}, {"ligand": "F", "count": 2, "distances_Å": {"Ta–F": 1.841}, "bond_order": 0.87, "relaxed_force_constant_N_per_m": 496, "ligand's_intrinsic_charge_e": -0.44}], "angles_degrees": {"F–Ta–F": [93, 126, 166], "F–Ta–H": [83, 117]}, "centre's_charge_e": {"intrinsic": 2.01, "Bader": 3.01}, "dipole_moment_D": 0.17, "highest_filled_level_eV": -10.06, "orbital_gap_eV": 7.68, "zero_point_energy_kJ_per_mol": 43.2, "entropy_at_298_K_J_per_mol_K": 340, "strongest_harmonic_infrared_bands_[cm⁻¹,km/mol]": [[223, 20], [669, 298], [733, 31], [757, 193], [1976, 124]], "atoms_Å": "Ta 0.000 0.000 0.000; H -0.518 0.851 -1.426; F -0.108 1.696 0.771; F -1.320 -0.689 1.082; F 1.815 -0.125 0.281; F -0.030 -1.471 -1.148"}}, {"species": "Me2CO", "name": "acetone", "formula": "C3H6O", "smiles": "CC(C)=O", "spin": "singlet"}], "run_times": ["search over shapes, conformers and spins, with the learned potential OrbMol-v2, 3 runs (6 to 16 atoms): 14 to 83 s each on 4 vCPUs (AMD EPYC, Intel Xeon).", "PBE0-D3(BJ) relaxations and vibrations, in the DFT code (16 atoms): 706 s on 8 vCPUs (AMD EPYC).", "single points in four functionals, with PBE0's charges and bond orders, in the DFT code, 3 runs (16 atoms): 158 to 177 s each on 8 vCPUs (AMD EPYC).", "PBE0-D3(BJ) relaxations and vibrations, in the DFT code, 2 runs (6 to 10 atoms): 15 to 268 s each on 4 vCPUs (AMD EPYC).", "single points in four functionals, with PBE0's charges and bond orders, in the DFT code, 2 runs (6 to 10 atoms): 29 to 64 s each on 4 vCPUs (AMD EPYC).", "PBE0 single points without and with spin–orbit coupling, in the DFT code, 3 runs (16 atoms): 16 to 17 s each on 8 vCPUs (AMD EPYC).", "CCSD(T) in a triple-zeta basis, and MP2 in a quadruple-zeta one, in the DFT code, 3 runs (16 atoms): 396 to 475 s each on 32 vCPUs (AMD EPYC).", "PBE0 single points without and with spin–orbit coupling, in the DFT code, 2 runs (6 to 10 atoms): 5 to 9 s each on 4 vCPUs (AMD EPYC).", "CCSD(T) in a triple-zeta basis, and MP2 in a quadruple-zeta one, in the DFT code, 2 runs (6 to 10 atoms): 11 to 41 s each on 8 vCPUs (AMD EPYC).", "search for the saddle point, with the learned potential OrbMol-v2 (16 atoms): 128 s on 4 vCPUs (Intel Xeon).", "PBE0-D3(BJ) saddle search and vibrations, in the DFT code (16 atoms): 810 s on 8 vCPUs (AMD EPYC).", "ωB97M-V saddle search, relaxations and vibrations, in the DFT code (16 atoms): 446 s on 16 vCPUs (AMD EPYC)."]}